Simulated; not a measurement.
{"formula": "AgMnO2", "space_group": "C2/m", "property": "electric field gradients and quadrupole couplings", "method": {"name": "r²SCAN+U (U = 1.7 eV on Mn)", "program": "dft", "known_error": "In our tests on 74 crystals, none a known magnet or with a U, 83 quadrupole couplings lay typically 10% from the measured ones, but small ones can be far off, and in four salts with nearly degenerate d orbitals Fe's Mössbauer splittings were mostly 1.6 to 3 times too large."}, "notes": ["The gradients are for atoms at rest. Vzz is the tensor's principal value of largest size. A coupling is the size of eQVzz/h, for the isotope's tabulated quadrupole moment Q (Stone, IAEA, INDC(NDS)-0833, 2021).", "The gradients are those of the magnetic state, whose order, uneven filling of the orbitals or slight distortion can give a site a gradient or an asymmetry that the structure's symmetry forbids. Where it makes a site's atoms differ, the largest is given. An NQR line leaves out the hyperfine field of that order, which would split it.", "The remaining notes are on the crystal's structure and ground state.", "In our tests on oxides, the gap in r²SCAN with a U missed measured ones by 0.5 eV on average, and was about as often too wide as too narrow.", "r²SCAN+U can choose the wrong magnetic order, or give one to a crystal that really has none."], "caution": "Some of these results are doubtful; see the notes after them.", "values": {"sites": {"Ag": {"Vzz_1e21_V_per_m2": -18.0, "asymmetry": 0.01}, "Mn": {"Vzz_1e21_V_per_m2": 2.68, "asymmetry": 0.26, "Vzz_axis": "along c", "isotope": "55Mn", "quadrupole_coupling_size_MHz": 21.4, "highest_NQR_line_MHz": 6.34}, "O": {"Vzz_1e21_V_per_m2": 4.08, "asymmetry": 0.97, "isotope": "17O", "quadrupole_coupling_size_MHz": 2.53, "highest_NQR_line_MHz": 0.672}}}, "structure": {"cell": {"a": 5.595, "b": 2.901, "c": 6.348, "beta": 101.94}, "sites": [["Ag", "2a", 0, 0, 0], ["Mn", "2d", 0, 0.5, 0.5], ["O", "4i", 0.099, 0, 0.3353]], "relaxed_in": "r²SCAN+U (U = 1.7 eV on Mn)", "starting_structure": "a calculated one from the Materials Cloud three-dimensional crystals database, as copied in the data set Massive Atomic Diversity"}, "ground_state": {"method": "r²SCAN+U", "program": "dft", "energy_above_hull_meV_per_atom": 0, "magnetic_order": "antiferromagnetic"}, "notes_on_the_results": {"notes": ["By Löwdin's projections, Mn's d orbitals hold 5.05 electrons, and dxy + dx²−y² − (dxz + dyz)/2 − dz² is +0.14, with z along the axis of Vzz. These counts move charge from anions to cations, so they compare only between sites with like neighbours, and to about 0.03 electron. A positive imbalance makes Vzz more positive, but uneven p orbitals, which aren't counted, often outweigh it.", "Where the asymmetry is near 1, Vzz's sign and axis say little.", "The remaining notes are on the crystal's structure and ground state.", "In its magnetic order, a distortion strains the crystal by up to 0.3%, which is averaged out in the structure that is given.", "The electrons with a U may settle in several states, and this is the lowest that a search found in this cell."]}, "run_times": {"this_property": ["r²SCAN+U single point with electric field gradients (8 atoms, 390 k-points, spin-polarised): 12 s on 16 vCPUs (AMD EPYC).", "r²SCAN+U single point (8 atoms, 390 k-points, spin-polarised): 21 s on 16 vCPUs (AMD EPYC).", "Together these used 8.8 vCPU-minutes."]}}